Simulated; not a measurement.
{"formula": "BaSrCa2Se4", "space_group": "P2/m", "property": "relaxed structure and formation energy", "method": {"name": "r²SCAN+rVV10", "program": "dft", "known_error": "On compounds with a large volume per atom in our tests, it missed measured formation enthalpies by 0.06 eV per atom and volumes by 1.7% on average. Its competing phases and elements may have used any of our builds. Put on one zero, their energies agreed within 0.13 meV per atom in nine of ten, but about one magnetic run in fifty ended in another state."}, "notes": ["A learned potential took the relaxation's first steps, and DFT finished it. No distortion of lower symmetry was looked for, except any that an order of spins or orbitals brings, so the crystal may be unstable against one.", "The hull is built from a list of measured and predicted phases of these elements, in the same method. Most of those were relaxed by a learned potential and then loosely by DFT, which in a few left the potential's cell as it was.", "A label such as Ca1 counts that element's sites, in the structure's order.", "The formation energy is relative to bcc Ba, fcc Sr (ferromagnetic in r²SCAN+rVV10, unlike the real metal; the moments lower that metal by about 8 meV per Sr atom), fcc Ca and trigonal Se.", "Our list of phases has no other structure of this formula, so none was compared.", "The gap in r²SCAN+rVV10 is typically 20 to 30% too narrow, by our tests."], "values": {"formation_energy_eV_per_atom": -2.33, "energy_above_hull_meV_per_atom": 34, "cohesive_energy_eV_per_atom": 4.76, "band_gap_eV": 2.32, "gap_is_direct": false, "least_direct_gap_eV": 2.34, "density_g_per_cm3": 4.38, "volume_Å3_per_atom": 29.4, "magnetic_order": "none", "dimensions_of_bonding": 3, "is_polar": false, "nearest_neighbours_Å": {"Ca–Se": 2.98, "Sr–Se": 3.14, "Ba–Se": 3.2}, "neighbours": {"Ba": "6 Se at 3.20 Å [BaSe₆ octahedron, angles 86 to 94°]", "Sr": "6 Se at 3.14 Å [SrSe₆ octahedron, angles 86 to 94°]", "Ca1": "6 Se at 3.04 Å [CaSe₆ octahedron, angles 86 to 94°]", "Ca2": "6 Se at 2.98 Å [CaSe₆ octahedron, angles 86 to 94°]", "Se1": "3 Ca (1 at 2.98 and 2 at 3.04 Å), 2 Sr at 3.14 Å and 1 Ba at 3.20 Å", "Se2": "3 Ca (2 at 2.98 and 1 at 3.04 Å), 1 Sr at 3.14 Å and 2 Ba at 3.20 Å"}, "lowest_mixture_of_other_formulas": [{"formula": "CaSe", "space_group": "Fm-3m", "share_of_atoms": 0.5, "formation_energy_eV_per_atom": -2.337, "structure_is_from": "the Materials Project"}, {"formula": "BaSe", "space_group": "Fm-3m", "share_of_atoms": 0.25, "formation_energy_eV_per_atom": -2.395, "structure_is_from": "the Materials Project"}, {"formula": "SrSe", "space_group": "Fm-3m", "share_of_atoms": 0.25, "formation_energy_eV_per_atom": -2.388, "structure_is_from": "the Materials Project"}], "energy_above_that_mixture_meV_per_atom": 34}, "structure": {"cell": {"a": 7.554, "b": 4.358, "c": 7.575, "beta": 109.39}, "sites": [["Ba", "1a", 0, 0, 0], ["Sr", "1e", 0.5, 0.5, 0], ["Ca", "1f", 0, 0.5, 0.5], ["Ca", "1g", 0.5, 0, 0.5], ["Se", "2m", 0.2505, 0, 0.7324], ["Se", "2n", 0.264, 0.5, 0.2727]], "relaxed_in": "r²SCAN+rVV10", "before_relaxation": {"source": "a calculated one from the Alexandria database", "space_group": "P2/m", "cell": {"a": 7.637, "b": 4.406, "c": 7.646, "beta": 109.43}, "sites": [["Ba", "1a", 0, 0, 0], ["Sr", "1e", 0.5, 0.5, 0], ["Ca", "1f", 0, 0.5, 0.5], ["Ca", "1g", 0.5, 0, 0.5], ["Se", "2m", 0.2506, 0, 0.7324], ["Se", "2n", 0.2643, 0.5, 0.2727]]}}, "notes_on_the_results": {"notes": ["Through its 6 Se, Ba shares edges with 2 Ba, 4 Sr and 6 Ca, and corners with 6 Ca. Through its 6 Se, Sr shares edges with 4 Ba, 2 Sr and 6 Ca, and corners with 6 Ca. Through its 6 Se, Ca1 shares edges with 4 Ba, 2 Sr and 6 Ca, and corners with 6 Sr. Through its 6 Se, Ca2 shares edges with 2 Ba, 4 Sr and 6 Ca, and corners with 6 Ba.", "No moments survive from a start with parallel spins.", "The band gap is indirect, from Γ to the zone-boundary point k = (0.5, 0.5, −0.5). The least direct gap lies at Γ. Here k is in the reciprocal axes of the conventional cell."]}, "run_times": {"relaxation_and_ground_state": ["The learned potential PET-MAD, first guess at the structure, which DFT may not use (8 atoms): 10 s on 4 vCPUs (Intel Xeon).", "r²SCAN+rVV10 single point, 2 runs (8 atoms): 15 s (48 k-points, spin-polarised) and 19 s (168 k-points) on 4 vCPUs (AMD EPYC).", "r²SCAN+rVV10 relaxation (8 atoms, 48 k-points, 4 steps): 7 s on 16 vCPUs (AMD EPYC).", "r²SCAN+rVV10 single point with band energies (8 atoms, 48 k-points, bands at 108 k-points): 17 s on 16 vCPUs (Intel Xeon).", "r²SCAN+rVV10 single point with band energies (8 atoms, 48 k-points, bands at 20 k-points): 12 s on 4 vCPUs (AMD EPYC).", "Together these used 10 vCPU-minutes."]}}